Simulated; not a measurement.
{"formula": "ScFe2", "space_group": "P6_3/mmc", "property": "relaxed structure and ground state", "method": {"name": "r²SCAN+rVV10", "program": "dft", "in_general": "The crystal is relaxed with density functional theory in a plane-wave PAW code, using r²SCAN+rVV10, with spin. That is r²SCAN, a meta-GGA functional, with the nonlocal rVV10 term for dispersion forces. DFT starts from a learned potential's guess (PET-MAD or PET-OMat) where that lies near the starting structure, and from the starting structure too where the guess goes far. A few collinear magnetic orders are tried wherever a moment survives, and the relaxation keeps the starting symmetry unless such an order lowers it. All this is at 0 K, for perfectly ordered crystals, without zero-point energy, spin–orbit coupling or a Hubbard U.", "caveats": ["In our tests, without rVV10, r²SCAN made most magnetic metals' net moments too large, a few by over half. A weak moment can be several times too large, and even a large one may not be real.", "r²SCAN puts the magnetic metals Cr, Fe and Co too low in energy beside many of their compounds, so one that has been made can seem unstable, most of all where that element is among its competing phases. In our tests, the formation energies of CoSb, Co₂P, Zr₂Co, HfCo₂, FeGe, FeSi and Cr₃Si lay about 0.1 to 0.2 eV per atom above measured ones, but those of Pt's alloys with Cr or Fe (CrPt₃, FePt, FePt₃ and Fe₃Pt) lay about as far below."]}, "notes": ["r²SCAN puts the magnetic metals Cr, Fe and Co too low in energy beside many of their compounds, so one that has been made can seem unstable, most of all where that element is among its competing phases. In our tests, the formation energies of CoSb, Co₂P, Zr₂Co, HfCo₂, FeGe, FeSi and Cr₃Si lay about 0.1 to 0.2 eV per atom above measured ones, but those of Pt's alloys with Cr or Fe (CrPt₃, FePt, FePt₃ and Fe₃Pt) lay about as far below.", "In our tests, without rVV10, r²SCAN made most magnetic metals' net moments too large, a few by over half. A weak moment can be several times too large, and even a large one may not be real."], "structure": {"cell": {"a": 4.968, "c": 8.102}, "sites": [["Sc", "4f", "1/3", "2/3", 0.0632], ["Fe", "2a", 0, 0, 0], ["Fe", "6h", 0.8329, 0.6658, 0.25]], "relaxed_in": "r²SCAN+rVV10", "starting_structure": "a calculated one from the Materials Project", "before_relaxation": {"space_group": "P6_3/mmc", "cell": {"a": 4.988, "c": 8.138}, "sites": [["Sc", "4f", "1/3", "2/3", 0.0633], ["Fe", "2a", 0, 0, 0], ["Fe", "6h", 0.8331, 0.6662, 0.25]]}}, "values": {"volume_Å3_per_atom": 14.43, "density_g_per_cm3": 6.01, "formation_energy_eV_per_atom": -0.145, "cohesive_energy_eV_per_atom": 4.83, "band_gap_eV": 0.0, "magnetic_order": "ferrimagnetic", "net_spin_moment_μB_per_formula_unit": 3.39, "largest_atomic_spin_moment_μB": 2.46}, "notes_on_the_results": {"notes": ["Relaxed ScFe₂: space group P6_3/mmc, 12 atoms in the primitive cell, 14.43 Å³ per atom, 6.01 g/cm³", "Neighbours: Sc has 12 Fe at 2.91 Å and 4 Sc (1 at 3.03 and 3 at 3.05 Å). Fe1 has 6 Fe at 2.48 Å and 6 Sc at 2.91 Å [icosahedron]. Fe2 has 6 Fe (4 at 2.48 and 2 at 2.49 Å) and 6 Sc at 2.91 Å [icosahedron].", "Formation energy: −0.145 eV per atom, from hcp Sc (space group P6_3/mmc, ferromagnetic in r²SCAN+rVV10, unlike the real metal; the moments lower it by about 40 meV per atom) and ferromagnetic bcc Fe (space group Im-3m).", "Cohesive energy: 4.83 eV per atom, from free atoms. The elements' own are Sc 4.21, Fe 4.92. The calculated values leave out spin–orbit coupling, which lowers the cohesive energy of this crystal by 0.04 eV per atom, to 4.79. That estimate has only the changes in the elements' own cohesive energies.", "Magnetism: ferrimagnetic, with a net moment of 3.39 μB per formula unit (μ₀M = 0.914 T). The moments within atomic spheres, whose radii are about 0.4 of each atom's shortest bond and so grow with it, are Sc −0.72, Fe1 2.46, Fe2 2.46 μB.", "This is the lowest state found from 12 collinear starts. On the structure relaxed from parallel spins, rougher runs with fewer k-points give the states these energies in meV per Fe, by the share of pairs that are opposed: parallel on Fe1 and Fe2 with Sc opposed, 0; 1/3 of Fe2–Fe2 at 2.48 Å and none of Fe1–Fe2 at 2.48 Å, +119; none of Fe2–Fe2 at 2.48 Å and half of Fe1–Fe2 at 2.48 Å, +152. With each relaxed and with the full k-points, the best other state whose large spins aren't parallel lies 105 meV per Fe higher. The list leaves out further states, from +188 up.", "Band gap (r²SCAN+rVV10): none, so it is a metal. The density of states at the Fermi level, averaged over about 0.1 eV, is 0.66 per eV per atom. Its spin polarisation is 45%, in favour of the minority spin."]}, "run_times": {"this_calculation": ["r²SCAN+rVV10 single point, 3 runs (12 atoms, spin-polarised): from 29 s to 40 s (both of those: 245 k-points, light settings) on 4 vCPUs (AMD EPYC), summing to 1.8 min.", "r²SCAN+rVV10 relaxation, 3 runs (spin-polarised): from 17 s (12 atoms, 320 k-points, 5 steps) to 98 s (24 atoms, 128 k-points, 7 steps) on 16 vCPUs (AMD EPYC), summing to 2.5 min.", "r²SCAN+rVV10 single point, 3 runs (12 atoms, light settings): from 9 s (245 k-points) to 17 s (240 k-points, spin-polarised) on 4 vCPUs (AMD EPYC), summing to 41 s.", "r²SCAN+rVV10 single point, 10 runs (spin-polarised): from 10 s (12 atoms, 245 k-points, light settings) to 53 s (24 atoms, 120 k-points, light settings) on 16 vCPUs, summing to 3.7 min.", "r²SCAN+rVV10 single point with band energies (12 atoms, 600 k-points, bands at 125 k-points, spin-polarised): 29 s on 16 vCPUs (Intel Xeon).", "Together these used 1.9 vCPU-hours."]}}